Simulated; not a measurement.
{"material": "Ag(111) on Pd₂Si(0001) (Fe₂P structure)", "family": "metal films on silicides and a germanide", "design": {"metal": "Ag(111)", "substrate": "Pd2Si(0001)"}, "interface": "Ag(111) on Pd₂Si(0001) (Fe₂P structure)", "metal_structure": "fcc", "model": "A clean film on a clean face, at 0 K. It is strained to a common cell with at least six of its atoms to a layer, and never to a smaller one or a multiple of that, even where the two lattices match, so it usually meets the face at many different sites. The work of adhesion is the work to part them, or twice the metal's surface energy if that is less. The contact angle follows from it by the Young–Dupré equation.", "method": "r²SCAN+rVV10 with PAW at 450 eV, in the DFT code. The learned potential PET-MAD searched for the face's reconstruction and the film's placing, and DFT relaxed the lowest that it found, with the ceramic's lower half held and the film's outer layers rigid. There is no dipole correction. Each material's crystal and surface energy, and an insulator's band edges, were calculated once beforehand, and aren't among this design's timed runs.", "check_against_measurements": {"summary": "No measurement of wetting was found for these crystals, so the values are unchecked. On insulating oxides and halides, the same method's changes were 0.73 J/m² off, against 0.84 for predicting none.", "properties": {}}, "known_limit": "The work to part is the strained film's, while the metal's surface energy is the unstrained one. The contact angle, the cap on the work of adhesion and any interface energy therefore mix the two, and may be biased where the strain changes the film's area by over 5%, as it does in this cell. The size of that bias wasn't calculated.", "work_of_adhesion_J_per_m2": 2.23, "work_to_part_J_per_m2": 2.23, "work_to_part_before_sides_relax_J_per_m2": 2.36, "work_to_part_by_PET_MAD_J_per_m2": 1.82, "given_back_as_sides_relax_J_per_m2": {"film": 0.07, "ceramic": 0.05}, "contact_angle_degrees": 37, "metal_surface_energy_J_per_m2": 1.24, "ceramic_surface_energy_mean_of_both_faces_J_per_m2": 1.91, "first_layer_above_highest_ceramic_atom_angstrom": 2.14, "first_layer_to_nearest_ceramic_atom": {"Ag–Pd": {"least_angstrom": 2.67, "mean_angstrom": 2.82, "film_atoms": 16, "film_atoms_near_the_least": 14, "near_means_within_angstrom": 0.35}, "Ag–Si": {"least_angstrom": 2.45, "mean_angstrom": 3.28, "film_atoms": 16, "film_atoms_near_the_least": 6, "near_means_within_angstrom": 0.35}}, "in_the_top_angstrom_of_a_cell_of_the_bare_face": "1 Si and 3 Pd", "area_angstrom2": 108.4, "film_principal_strains": [-0.0293, -0.0293], "angle_as_laid_between_film_shortest_in_plane_bond_and_face_shortest_repeat_degrees": 30.0, "k_mesh": [3, 3, 1], "crystals": ["Pd₂Si is indexed in P-62m, with a = 6.460 Å, c = 3.479 Å, as DFT relaxed it. It started from the Crystallography Open Database's entry 9017376, which PET-MAD relaxed first."], "structure_relaxed_by_PET_MAD": {"cell_angstrom": [[0.0, -11.189, 0.0], [9.69, -5.595, 0.0], [0.0, 0.0, 29.346]], "elements": ["Pd", "Pd", "Pd", "Pd", "Pd", "Pd", "Pd", "Pd", "Pd", "Si", "Si", "Si", "Si", "Si", "Si", "Pd", "Pd", "Pd", "Pd", "Pd", "Pd", "Pd", "Pd", "Pd", "Si", "Si", "Si", "Pd", "Pd", "Pd", "Pd", "Pd", "Pd", "Pd", "Pd", "Pd", "Si", "Si", "Si", "Si", "Si", "Si", "Pd", "Pd", "Pd", "Pd", "Pd", "Pd", "Pd", "Pd", "Pd", "Si", "Si", "Si", "Pd", "Pd", "Pd", "Pd", "Pd", "Pd", "Pd", "Pd", "Pd", "Si", "Si", "Si", "Si", "Si", "Si", "Pd", "Pd", "Pd", "Pd", "Pd", "Pd", "Pd", "Pd", "Pd", "Si", "Si", "Si", "Ag", "Ag", "Ag", "Ag", "Ag", "Ag", "Ag", "Ag", "Ag", "Ag", "Ag", "Ag", "Ag", "Ag", "Ag", "Ag", "Ag", "Ag", "Ag", "Ag", "Ag", "Ag", "Ag", "Ag", "Ag", "Ag", "Ag", "Ag", "Ag", "Ag", "Ag", "Ag", "Ag", "Ag", "Ag", "Ag", "Ag", "Ag", "Ag", "Ag", "Ag", "Ag", "Ag", "Ag", "Ag", "Ag", "Ag", "Ag", "Ag", "Ag", "Ag", "Ag", "Ag", "Ag", "Ag", "Ag", "Ag", "Ag", "Ag", "Ag", "Ag", "Ag", "Ag", "Ag"], "positions_angstrom": [[4.684, -11.189, 5.5], [1.454, -5.594, 5.5], [7.914, -5.594, 5.5], [0.887, -9.653, 5.502], [7.347, -9.653, 5.502], [4.117, -4.058, 5.502], [4.117, -7.134, 5.5], [0.887, -1.539, 5.5], [7.347, -12.729, 5.5], [9.69, -13.056, 5.772], [6.46, -7.461, 5.772], [3.23, -1.866, 5.772], [3.228, -9.325, 5.774], [9.688, -9.325, 5.774], [6.458, -3.73, 5.774], [2.514, -11.192, 7.216], [8.974, -11.192, 7.216], [5.744, -5.597, 7.216], [1.972, -7.772, 7.216], [8.432, -7.772, 7.216], [5.202, -13.367, 7.216], [5.201, -9.013, 7.217], [1.971, -3.418, 7.217], [8.431, -14.608, 7.217], [6.459, -11.19, 7.144], [3.229, -5.596, 7.144], [9.689, -5.596, 7.144], [4.75, -11.19, 8.963], [1.52, -5.595, 8.963], [7.981, -5.595, 8.963], [0.855, -9.709, 8.963], [7.315, -9.709, 8.963], [4.085, -4.114, 8.963], [4.085, -7.076, 8.963], [0.855, -1.481, 8.963], [7.315, -12.67, 8.963], [0.0, -7.46, 8.963], [6.46, -7.46, 8.963], [3.23, -1.865, 8.963], [3.23, -9.325, 8.963], [0.0, -3.73, 8.963], [6.46, -3.73, 8.963], [2.556, -11.186, 10.7], [9.041, -11.187, 10.735], [5.753, -5.598, 10.729], [1.965, -7.782, 10.727], [8.412, -7.813, 10.697], [5.171, -13.433, 10.735], [5.166, -8.956, 10.732], [1.958, -3.417, 10.728], [8.405, -14.572, 10.698], [6.466, -11.189, 10.7], [3.224, -5.602, 10.742], [-0.001, -0.0, 10.696], [4.748, -11.197, 12.411], [1.528, -5.606, 12.545], [7.972, -5.602, 12.412], [0.854, -9.696, 12.413], [7.315, -9.698, 12.425], [4.06, -4.149, 12.535], [4.07, -7.063, 12.54], [0.858, -1.49, 12.411], [7.32, -12.677, 12.421], [0.0, -7.452, 12.652], [6.448, -7.454, 12.631], [3.23, -1.891, 12.616], [3.236, -9.316, 12.61], [9.692, -9.332, 12.618], [6.439, -3.747, 12.602], [2.502, -11.198, 14.125], [8.902, -11.167, 14.183], [5.795, -5.603, 14.208], [1.942, -7.846, 14.208], [8.46, -7.725, 14.158], [5.226, -13.352, 14.148], [5.234, -9.06, 14.17], [1.923, -3.376, 14.204], [8.421, -14.649, 14.144], [6.44, -11.208, 14.222], [3.209, -5.611, 14.399], [9.717, -5.578, 14.169], [11.979, -21.115, 16.724], [9.589, -19.736, 16.539], [7.065, -18.287, 16.492], [14.368, -22.489, 16.706], [11.975, -18.312, 16.481], [9.516, -16.915, 16.627], [7.09, -15.484, 16.488], [14.374, -19.694, 16.692], [11.963, -15.461, 16.535], [9.585, -14.072, 16.569], [7.163, -12.712, 16.292], [14.367, -16.878, 16.251], [11.98, -23.865, 16.773], [9.564, -22.503, 16.783], [7.154, -21.052, 16.352], [14.362, -25.285, 16.746], [12.777, -22.485, 19.127], [10.34, -21.079, 19.105], [7.919, -19.699, 18.95], [15.208, -23.893, 19.086], [12.77, -19.672, 19.077], [10.349, -18.296, 19.029], [7.919, -16.897, 19.024], [15.209, -21.082, 19.074], [12.781, -16.899, 18.936], [10.345, -15.506, 19.038], [7.917, -14.091, 18.951], [15.203, -18.275, 18.977], [12.767, -25.31, 19.108], [10.336, -23.905, 19.12], [7.897, -22.492, 19.029], [15.204, -26.711, 19.01], [13.575, -23.894, 21.493], [11.152, -22.495, 21.493], [8.73, -21.096, 21.493], [6.307, -19.698, 21.493], [13.575, -21.096, 21.493], [11.152, -19.698, 21.493], [8.73, -18.299, 21.493], [6.307, -16.9, 21.493], [13.575, -18.299, 21.493], [11.152, -16.9, 21.493], [8.73, -15.502, 21.493], [6.307, -14.103, 21.493], [13.575, -15.502, 21.493], [11.152, -14.103, 21.493], [8.73, -12.704, 21.493], [6.307, -11.306, 21.493], [11.96, -21.097, 23.846], [9.537, -19.698, 23.846], [7.115, -18.299, 23.846], [14.382, -22.495, 23.846], [11.96, -18.299, 23.846], [9.537, -16.9, 23.846], [7.115, -15.502, 23.846], [14.382, -19.698, 23.846], [11.96, -15.502, 23.846], [9.537, -14.103, 23.846], [7.115, -12.704, 23.846], [14.382, -16.9, 23.846], [11.96, -23.894, 23.846], [9.537, -22.495, 23.846], [7.115, -21.097, 23.846], [14.382, -25.293, 23.846]]}, "structure_relaxed_by_DFT": {"cell_angstrom": [[0.0, -11.189, 0.0], [9.69, -5.595, 0.0], [0.0, 0.0, 29.346]], "elements": ["Pd", "Pd", "Pd", "Pd", "Pd", "Pd", "Pd", "Pd", "Pd", "Si", "Si", "Si", "Si", "Si", "Si", "Pd", "Pd", "Pd", "Pd", "Pd", "Pd", "Pd", "Pd", "Pd", "Si", "Si", "Si", "Pd", "Pd", "Pd", "Pd", "Pd", "Pd", "Pd", "Pd", "Pd", "Si", "Si", "Si", "Si", "Si", "Si", "Pd", "Pd", "Pd", "Pd", "Pd", "Pd", "Pd", "Pd", "Pd", "Si", "Si", "Si", "Pd", "Pd", "Pd", "Pd", "Pd", "Pd", "Pd", "Pd", "Pd", "Si", "Si", "Si", "Si", "Si", "Si", "Pd", "Pd", "Pd", "Pd", "Pd", "Pd", "Pd", "Pd", "Pd", "Si", "Si", "Si", "Ag", "Ag", "Ag", "Ag", "Ag", "Ag", "Ag", "Ag", "Ag", "Ag", "Ag", "Ag", "Ag", "Ag", "Ag", "Ag", "Ag", "Ag", "Ag", "Ag", "Ag", "Ag", "Ag", "Ag", "Ag", "Ag", "Ag", "Ag", "Ag", "Ag", "Ag", "Ag", "Ag", "Ag", "Ag", "Ag", "Ag", "Ag", "Ag", "Ag", "Ag", "Ag", "Ag", "Ag", "Ag", "Ag", "Ag", "Ag", "Ag", "Ag", "Ag", "Ag", "Ag", "Ag", "Ag", "Ag", "Ag", "Ag", "Ag", "Ag", "Ag", "Ag", "Ag", "Ag"], "positions_angstrom": [[4.684, -11.189, 5.5], [1.454, -5.594, 5.5], [7.914, -5.594, 5.5], [0.887, -9.653, 5.502], [7.347, -9.653, 5.502], [4.117, -4.058, 5.502], [4.117, -7.134, 5.5], [0.887, -1.539, 5.5], [7.347, -12.729, 5.5], [9.69, -13.056, 5.772], [6.46, -7.461, 5.772], [3.23, -1.866, 5.772], [3.228, -9.325, 5.774], [9.688, -9.325, 5.774], [6.458, -3.73, 5.774], [2.514, -11.192, 7.216], [8.974, -11.192, 7.216], [5.744, -5.597, 7.216], [1.972, -7.772, 7.216], [8.432, -7.772, 7.216], [5.202, -13.367, 7.216], [5.201, -9.013, 7.217], [1.971, -3.418, 7.217], [8.431, -14.608, 7.217], [6.459, -11.19, 7.144], [3.229, -5.596, 7.144], [9.689, -5.596, 7.144], [4.75, -11.19, 8.963], [1.52, -5.595, 8.963], [7.981, -5.595, 8.963], [0.855, -9.709, 8.963], [7.315, -9.709, 8.963], [4.085, -4.114, 8.963], [4.085, -7.076, 8.963], [0.855, -1.481, 8.963], [7.315, -12.67, 8.963], [0.0, -7.46, 8.963], [6.46, -7.46, 8.963], [3.23, -1.865, 8.963], [3.23, -9.325, 8.963], [0.0, -3.73, 8.963], [6.46, -3.73, 8.963], [2.556, -11.188, 10.681], [9.028, -11.189, 10.712], [5.75, -5.6, 10.706], [1.964, -7.786, 10.705], [8.412, -7.806, 10.674], [5.177, -13.414, 10.717], [5.172, -8.966, 10.712], [1.958, -3.415, 10.705], [8.41, -14.572, 10.678], [6.461, -11.189, 10.696], [3.222, -5.602, 10.724], [-0.001, 0.001, 10.677], [4.743, -11.187, 12.406], [1.534, -5.603, 12.505], [7.969, -5.595, 12.373], [0.855, -9.703, 12.38], [7.32, -9.697, 12.397], [4.062, -4.144, 12.492], [4.065, -7.063, 12.5], [0.855, -1.489, 12.372], [7.322, -12.678, 12.404], [0.004, -7.454, 12.56], [6.442, -7.451, 12.533], [3.23, -1.885, 12.527], [3.233, -9.315, 12.557], [9.699, -9.333, 12.546], [6.438, -3.74, 12.53], [2.478, -11.207, 14.093], [8.912, -11.168, 14.119], [5.792, -5.601, 14.145], [1.937, -7.839, 14.154], [8.45, -7.726, 14.098], [5.221, -13.345, 14.093], [5.253, -9.042, 14.117], [1.935, -3.365, 14.147], [8.43, -14.652, 14.101], [6.451, -11.197, 14.202], [3.215, -5.602, 14.36], [9.697, -5.59, 14.127], [11.987, -21.116, 16.658], [9.598, -19.737, 16.455], [7.068, -18.286, 16.415], [14.371, -22.489, 16.641], [11.98, -18.318, 16.441], [9.526, -16.912, 16.565], [7.094, -15.492, 16.426], [14.382, -19.696, 16.617], [11.968, -15.448, 16.484], [9.599, -14.067, 16.508], [7.171, -12.72, 16.229], [14.362, -16.876, 16.177], [11.989, -23.857, 16.708], [9.574, -22.502, 16.7], [7.158, -21.055, 16.32], [14.366, -25.28, 16.673], [12.78, -22.485, 19.04], [10.345, -21.075, 19.001], [7.924, -19.697, 18.842], [15.213, -23.889, 18.986], [12.774, -19.674, 18.978], [10.351, -18.293, 18.936], [7.925, -16.896, 18.93], [15.212, -21.084, 18.973], [12.788, -16.898, 18.839], [10.348, -15.506, 18.948], [7.918, -14.09, 18.849], [15.208, -18.274, 18.876], [12.77, -25.308, 19.01], [10.34, -23.904, 19.019], [7.906, -22.489, 18.922], [15.209, -26.706, 18.909], [13.577, -23.891, 21.36], [11.155, -22.492, 21.36], [8.732, -21.093, 21.36], [6.309, -19.694, 21.36], [13.577, -21.093, 21.36], [11.155, -19.694, 21.36], [8.732, -18.296, 21.36], [6.309, -16.897, 21.36], [13.577, -18.296, 21.36], [11.155, -16.897, 21.36], [8.732, -15.498, 21.36], [6.309, -14.1, 21.36], [13.577, -15.498, 21.36], [11.155, -14.1, 21.36], [8.732, -12.701, 21.36], [6.309, -11.302, 21.36], [11.962, -21.093, 23.712], [9.54, -19.695, 23.712], [7.117, -18.296, 23.712], [14.385, -22.492, 23.712], [11.962, -18.296, 23.712], [9.54, -16.897, 23.712], [7.117, -15.498, 23.712], [14.385, -19.695, 23.712], [11.962, -15.498, 23.712], [9.54, -14.1, 23.712], [7.117, -12.701, 23.712], [14.385, -16.897, 23.712], [11.962, -23.891, 23.712], [9.54, -22.492, 23.712], [7.117, -21.093, 23.712], [14.385, -25.289, 23.712]]}, "run_times": ["search of a film's placings with PET-MAD (145 atoms): 52 s on 16 vCPUs (Intel Xeon).", "r²SCAN+rVV10 relaxation of a slab, 5 runs (64 to 145 atoms): 99 to 445 s each on 16 vCPUs (AMD EPYC, Intel Xeon)."]}